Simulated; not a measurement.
{"formula": "C12H9Cl3INO", "space_group": "P-1", "property": "spin–orbit splittings at the band edges", "method": {"name": "r²SCAN with spin–orbit coupling", "program": "dft", "known_error": "In our tests on 11 semiconductors with no atom heavier than tellurium, r²SCAN's split-off energies were typically 5% under the measured ones (in Carrier and Wei, arXiv:cond-mat/0403409), while its gaps are usually too narrow, and its spin splittings have had only one test against measurement (Sakano et al., arXiv:1205.3005)."}, "notes": ["The bands, and so the gap, were made self-consistent with spin–orbit coupling, with no atom moved.", "The crystal has an inversion, which with time reversal keeps every level twofold, so no band's spins are split.", "Coordinates of k are in the reciprocal axes of the conventional cell.", "The remaining notes are on the crystal's structure and ground state.", "In a crystal of molecules, the gap in r²SCAN+rVV10 was typically 35 to 45% narrower than by G₀W₀ in our tests."], "values": {"r²SCAN_gap_without_the_coupling_eV": 3.38, "r²SCAN_gap_with_the_coupling_eV": 3.36, "valence_top_at": "near k = (0, 0.08, −0.33)", "conduction_bottom_at": "zone-boundary point k = (0.5, 0.5, 0.5)", "valence_spin_splitting_meV": 0, "valence_spin_splitting_coefficient_α_eV_Å": 0, "conduction_spin_splitting_meV": 0, "conduction_spin_splitting_coefficient_α_eV_Å": 0}, "structure": {"cell": {"a": 6.952, "b": 9.24, "c": 11.354, "alpha": 84.3, "beta": 79.21, "gamma": 77.04}, "sites": [["C", "2i", 0.045, 0.0975, 0.23], ["C", "2i", 0.0581, 0.7545, 0.944], ["C", "2i", 0.0672, 0.2114, 0.1414], ["C", "2i", 0.1015, 0.9842, 0.7694], ["C", "2i", 0.1414, 0.582, 0.5995], ["C", "2i", 0.145, 0.6579, 0.487], ["C", "2i", 0.2043, 0.8359, 0.9415], ["C", "2i", 0.2253, 0.9517, 0.8554], ["C", "2i", 0.2386, 0.4342, 0.6083], ["C", "2i", 0.248, 0.585, 0.3848], ["C", "2i", 0.3429, 0.3585, 0.5074], ["C", "2i", 0.3456, 0.4376, 0.3957], ["H", "2i", 0.0265, 0.1596, 0.4491], ["H", "2i", 0.0417, 0.6643, 0.0113], ["H", "2i", 0.0646, 0.6366, 0.6803], ["H", "2i", 0.1184, 0.0734, 0.7013], ["H", "2i", 0.1826, 0.2741, 0.139], ["H", "2i", 0.1772, 0.9641, 0.3587], ["H", "2i", 0.2497, 0.6431, 0.2971], ["H", "2i", 0.2944, 0.1011, 0.2989], ["H", "2i", 0.3382, 1.0162, 0.8545], ["O", "2i", 0.0512, 0.8009, 0.4725], ["N", "2i", 0.1604, 0.0706, 0.3225], ["I", "2i", 0.4032, 0.776, 0.0651], ["Cl", "2i", 0.2246, 0.3441, 0.7494], ["Cl", "2i", 0.462, 0.1746, 0.5196], ["Cl", "2i", 0.4717, 0.3511, 0.267]], "relaxed_in": "r²SCAN+rVV10", "starting_structure": "a measured one from the Crystallography Open Database"}, "ground_state": {"method": "r²SCAN+rVV10", "program": "dft", "energy_above_hull_meV_per_atom": 273, "magnetic_order": "none"}, "notes_on_the_results": {"notes": ["Without the coupling, neither edge is a threefold level that lies clear of the other bands, so no split-off energy is given."]}, "run_times": {"this_property": ["r²SCAN single point, 2 runs (54 atoms): 13 s (18 k-points) and 20 s (72 k-points) on 16 vCPUs.", "r²SCAN single point with band energies, 2 runs (54 atoms, 18 k-points): 31 s (bands at 96 k-points) and 34 s (bands at 59 k-points) on 16 vCPUs.", "r²SCAN+SOC single point with band energies (54 atoms, 18 k-points, with a search for the band edges over many further k-points): 44 s on 16 vCPUs (Intel Xeon).", "Together these used 38 vCPU-minutes."]}}